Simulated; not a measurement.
{"material": "amorphous Si₇₇Ca₂₃ oxide", "nominal_atomic_percent": {"Ca": 8.3, "O": 63.9, "Si": 27.8}, "how_its_cells_were_made": "The learned potential PET-MAD-S 1.6 cooled 6 melts of about 101 atoms (starting temperature 3800 to 4300 K) at 83 to 94 K/ps, with its pressure corrected to DFT's, to 45% of their starting temperature, and then to 300 K in a few ps. VASP, in r²SCAN+rVV10 without spin, then relaxed each glass's atoms and volume at 0 K. Springs kept the hot anions from pairing. So fast a quench leaves more disorder than a real glass has, and the composition may really crystallise or unmix.", "cell": "Number 4 of 6. One cell's values scatter about the glass's.", "atoms_in_the_cell": {"Ca": 8, "O": 64, "Si": 28}, "structure": {"method": "A learned potential's quench, last relaxed in r²SCAN+rVV10 by our DFT code.", "cubic_cell_side_angstrom": 11.198, "positions_angstrom": {"Ca": [[8.98, 9.71, 7.53], [3.72, 7.18, 3.64], [10.95, 7.11, 10.43], [7.17, 7.73, 5.48], [8.13, 5.33, 8.17], [4.13, 9.96, 5.45], [8.65, 8.34, 1.5], [0.92, 10.92, 5.38]], "O": [[2.65, 10.67, 3.81], [3.35, 10.52, 1.07], [0.21, 7.74, 4.0], [1.79, 6.23, 2.34], [1.74, 3.15, 1.8], [7.63, 5.36, 5.99], [3.12, 0.66, 9.25], [10.06, 2.7, 5.53], [6.35, 3.08, 11.13], [5.61, 1.04, 7.35], [10.99, 6.26, 6.09], [5.96, 8.74, 1.4], [9.95, 0.1, 6.12], [2.05, 9.46, 8.63], [10.13, 5.88, 8.65], [8.82, 3.53, 11.1], [3.48, 4.61, 0.78], [7.05, 10.52, 8.87], [2.94, 5.07, 6.41], [9.73, 11.12, 2.44], [1.82, 6.46, 10.86], [0.29, 1.38, 3.82], [6.04, 5.25, 9.56], [10.65, 2.15, 1.48], [6.58, 9.91, 6.38], [0.99, 11.09, 1.76], [0.6, 8.82, 6.36], [6.33, 4.78, 3.68], [4.54, 10.0, 8.02], [8.3, 1.2, 4.23], [10.67, 8.87, 8.76], [7.73, 1.58, 1.72], [1.49, 3.11, 5.39], [2.62, 11.12, 6.7], [8.01, 1.76, 6.74], [7.51, 10.19, 2.95], [4.46, 3.04, 9.37], [5.15, 5.95, 5.57], [3.98, 1.91, 1.02], [0.74, 4.38, 7.6], [4.32, 6.6, 8.09], [5.32, 0.01, 2.42], [8.41, 4.78, 2.12], [3.93, 7.07, 1.3], [8.02, 9.85, 0.03], [2.2, 2.78, 10.45], [11.09, 3.95, 3.41], [6.91, 7.26, 8.08], [5.91, 3.32, 5.95], [5.29, 8.88, 3.87], [2.01, 8.68, 2.38], [2.61, 2.68, 7.69], [1.23, 7.0, 8.13], [7.68, 7.1, 3.3], [5.64, 0.1, 11.01], [7.97, 1.16, 10.37], [8.89, 6.32, 11.19], [10.81, 4.75, 0.93], [3.36, 7.71, 5.79], [6.3, 6.12, 1.33], [6.85, 3.19, 8.44], [10.85, 7.83, 1.43], [9.32, 8.31, 5.73], [5.41, 7.58, 10.35]], "Si": [[0.85, 8.59, 8.0], [8.24, 0.47, 2.8], [2.68, 6.06, 0.88], [5.99, 10.65, 7.66], [11.04, 0.83, 2.32], [0.14, 5.87, 7.64], [0.79, 7.59, 2.48], [1.98, 3.83, 6.77], [5.89, 3.65, 9.7], [3.03, 10.66, 8.16], [5.96, 9.72, 2.7], [3.07, 2.28, 9.17], [9.11, 1.36, 5.64], [5.68, 6.77, 8.97], [7.21, 5.72, 2.66], [5.43, 7.35, 0.74], [10.79, 7.76, 5.49], [6.33, 4.78, 5.31], [0.13, 2.86, 4.57], [0.19, 3.57, 1.86], [4.58, 0.38, 1.01], [6.56, 2.33, 7.08], [3.88, 6.4, 6.55], [2.91, 3.09, 0.69], [7.18, 10.92, 10.48], [9.18, 4.93, 0.69], [7.78, 2.34, 0.25], [2.3, 10.29, 2.3]]}}, "density": {"method": "The volume that VASP's r²SCAN+rVV10 gave after the learned potential's quench.", "known_error": "It was 4% from the measured density (root mean square) in 45 oxide glasses and dense films.", "g_per_cm3": 2.52}, "thermal_conductivity": {"method": "Calculated by the harmonic theory of Allen and Feldman, in r²SCAN+rVV10 without spin, by our plane-wave PAW DFT code. That relaxed the cell's atoms again at its volume, to 0.003 eV/Å, and found its force constants by perturbation theory, at 500 eV and Γ. They were interpolated to 4×4×4 wavevectors, with the long-ranged forces of the Born charges. A mode's diffusivity sums its couplings to the others by the heat flux, and we gave that sum's delta function a Gaussian's standard deviation of 1.4 meV, which is four spacings of the lower half of the modes. The modes have Bose–Einstein statistics, and the structure is frozen at every temperature. Anharmonicity, the long free paths of sound waves, any electrons' heat and a film's interfaces are left out.", "known_error": "It usually reads low, and it failed its check on films. For about 55 bulk oxide glasses at room temperature, it gave a median 0.8 of the measured value, and 0.65 to 1.1 for eight in ten. About a quarter of those were measured as diffusivities, which we multiplied by our own heat capacities. For 19 oxide and nitride films the median was 0.8 too, but that range was 0.5 to 1.6, and it predicted the changes between one laboratory's films no better than assuming none. In–Zn and In–Ga–Zn oxides read 0.45 to 0.75, and no oxide of Hf or Zr could be checked. Other temperatures are nearly unchecked, and the cold values can be much lower still, as Si₃N₄'s was at 100 K.", "at_300_k_w_per_m_k": 0.875, "along_x_y_and_z_at_300_k_w_per_m_k": [0.909, 0.809, 0.907], "by_temperature_w_per_m_k": {"100 K": 0.448, "150 K": 0.617, "200 K": 0.731, "250 K": 0.813, "300 K": 0.875, "400 K": 0.96, "500 K": 1.01, "600 K": 1.05}}, "dielectric_response": {"method": "Perturbation theory in r²SCAN+rVV10 by our DFT code, on a shifted 2×2×2 mesh, with the ions' part from the harmonic modes at Γ. One soft mode can dominate that part in a cell.", "known_error": "These weren't themselves checked against measurements. In 356 oxide cells both constants were a median 2% above those of a method in VASP, whose static constant erred by about 25% against measured oxides. That one was 1.6 to 1.8 times too high for five of nine films with much La or Zr, and only 0.4 to 0.6 of the four highest measured constants, those of Nb₂O₅, SrTa₂O₆, LaLuO₃ and a bismuth borate.", "electronic_dielectric_constant": 2.39, "static_dielectric_constant": 5.68, "mean_born_charges_e": {"Ca": 2.31, "O": -1.68, "Si": 3.18}}, "run_times": ["r²SCAN+rVV10 relaxation, perturbation theory with a field and Allen–Feldman sums in our DFT code (100 atoms): 430 s on 16 vCPUs (AMD EPYC)."]}